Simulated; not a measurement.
{"formula": "Ba2HfTe4", "space_group": "P2_1/m", "property": "Bader charges", "method": {"name": "r²SCAN+rVV10, with Bader's analysis of the density", "program": "our DFT code", "known_error": "In our tests on over 100 crystals, our DFT code's and VASP's mean charges of an element differed by 0.01 e in the median, and by about 0.3 e at most, in perchlorates, where our DFT code's match a calculation with all the electrons."}, "notes": ["A Bader charge is not an oxidation state: in a salt it's usually smaller, and in an alloy it also counts how the atoms share the space.", "Our own script averages the atoms' charges, and gives any maximum of the density on a bond between two like atoms of a non-metal or metalloid to those atoms.", "The values leave out spin–orbit coupling.", "The remaining notes are on the crystal's structure and ground state.", "The gap in r²SCAN+rVV10 is typically 20 to 30% too narrow, by our tests."], "structure": {"cell": {"a": 7.8, "b": 7.725, "c": 9.701, "beta": 108.33}, "sites": [["Ba", "2e", 0.2171, 0.25, 0.0492], ["Ba", "2e", 0.2627, 0.25, 0.5691], ["Hf", "2e", 0.7748, 0.25, 0.1992], ["Te", "2e", 0.5747, 0.25, 0.3812], ["Te", "2e", 0.5956, 0.25, 0.9119], ["Te", "4f", 0.0154, 0.5125, 0.2651]], "relaxed_in": "r²SCAN+rVV10", "starting_structure": "a calculated one from the Alexandria database"}, "values": {"mean_charges_e": {"Ba": 1.44, "Hf": 1.71, "Te": -1.15}, "mean_basin_volumes_Å3": {"Ba": 29.8, "Hf": 17.4, "Te": 50.1}}, "ground_state": {"method": "r²SCAN+rVV10", "program": "our DFT code", "energy_above_hull_meV_per_atom": 81, "magnetic_order": "none"}, "run_times": {"this_property": ["Our DFT code, r²SCAN+rVV10 single point with Bader charges (14 atoms, 72 k-points): 24 s on 16 vCPUs (Intel Xeon)."]}}